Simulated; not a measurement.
{"formula": "Sn2MoO6", "space_group": "P4_2/mnm", "property": "pair of antisites", "of": {"defect": "Mo and Sn on each other's sites", "charge": 0}, "method": {"name": "r²SCAN+U (U = 2.7 eV on Mo) supercell, relaxed in a fixed cell", "program": "dft", "known_error": "It wasn't checked against measurement; in our tests larger cells changed it by up to 0.52 eV, and may change it by more where the two atoms aren't neighbours or leave their sites."}, "notes": ["Two nearby atoms of unlike elements, from among Mo and Sn, were exchanged in an antiferromagnetic supercell of 108 atoms that repeats every 10.6 Å, and all atoms were relaxed in the fixed cell.", "Only the neutral defect was calculated, though in a crystal with a gap a charged one may cost less.", "The values leave out spin–orbit coupling.", "The remaining notes are on the crystal's structure and ground state.", "The gap in r²SCAN+U may be too narrow, but a U on Mo or W can also open a gap in a crystal that is really a metal.", "r²SCAN+U can choose the wrong magnetic order, or give one to a crystal that really has none."], "caution": "Some of these results are doubtful; see the notes after them.", "structure": {"cell": {"a": 4.725, "c": 9.626}, "sites": [["Sn", "4e", 0, 0, 0.3329], ["Mo", "2a", 0, 0, 0], ["O", "4f", 0.3011, 0.3011, 0], ["O", "8j", 0.3061, 0.3061, 0.3344]], "relaxed_in": "r²SCAN+U (U = 2.7 eV on Mo)", "starting_structure": "a calculated one from the Alexandria database"}, "values": {"energy_to_exchange_two_nearby_atoms_eV": -0.1}, "ground_state": {"method": "r²SCAN+U", "program": "dft", "energy_above_hull_meV_per_atom": 17, "magnetic_order": "antiferromagnetic"}, "notes_on_the_results": {"notes": ["The pair is Mo–Sn (3.20 Å), whose exchange takes −0.10 eV. Since that is below zero, the crystal is lower with some atoms exchanged than in this order.", "The mean distance to the atoms that were nearest to each site goes from 2.04 to 2.06 Å with Sn on Mo's site (6 O) and from 2.07 to 2.04 Å with Mo on Sn's site (6 O).", "The exchanged atoms' moments: Mo +1.1 μB, against +1.1 on its own site. Each is counted in a sphere whose size follows the atom's shortest bond, so part of a change can come from that. The crystal's gap in r²SCAN+U is 1.58 eV, and the swap leaves no level deep in it, and no free electrons or holes.", "With a U, electrons can settle in several states. Those beside the swap weren't fully searched, and no start moved an electron between atoms, so a lower state may have been missed.", "A learned potential (PET-OMat) gave DFT its first guess, and found no other low minimum by pushing the atoms around this pair, leaving aside any in which it goes back."]}, "run_times": {"this_property": ["The learned potential PET-OMat, relaxations of a supercell with an antisite pair (108 atoms, 1 defect position): 48 s on 16 vCPUs (AMD EPYC).", "r²SCAN+U relaxation in a fixed cell, 2 runs (108 atoms, 8 k-points, spin-polarised): 3.2 min (5 steps) and 8.1 min (14 steps) on 16 vCPUs (AMD EPYC).", "r²SCAN+U single point, 4 runs (spin-polarised): from 32 s (36 atoms, 36 k-points) to 3.2 min (108 atoms, 12 k-points) on 16 vCPUs (AMD EPYC), summing to 9.0 min.", "r²SCAN+U single point (36 atoms, 24 k-points, spin-polarised): 61 s on 4 vCPUs (AMD EPYC).", "Together these used 5.7 vCPU-hours.", "Its runs, timed or not, include those on the perfect crystal."]}}